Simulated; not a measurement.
{"formula": "Ca2ZnCrN4", "space_group": "Pmn2_1", "property": "surface energy and band edges", "of": {"face": "(0 0 1)", "terminations": ["N, with 2 N at 1.10 Å beneath it as cut", "N, with 2 Ca at 1.32 Å beneath it as cut"]}, "method": {"name": "r²SCAN on a slab", "program": "dft"}, "notes": ["The cut parts a slightly buckled plane of atoms, and a face that ends in the whole plane can have very different values.", "The cut breaks 15.8 Ca–N (2.45 to 2.62 Å) and 5.3 Zn–N (2.00 to 2.07 Å) bonds per nm², for the two new faces together.", "The slab's two sides differ, so its energy and stress are their means, and any pair of numbers is in the order of the terminations.", "The slab is bare and stoichiometric. A learned potential (PET-OMat) chose its cut.", "The remaining notes are on the crystal's structure and ground state.", "The gap in r²SCAN is typically 20 to 30% too narrow, by our tests."], "caution": "Some of these results are doubtful; see the notes after them.", "structure": {"cell": {"a": 6.658, "b": 5.703, "c": 5.57}, "sites": [["Ca", "4b", 0.2474, 0.2279, 0], ["Zn", "2a", 0, 0.7674, 0.0194], ["Cr", "2a", 0, 0.2055, 0.5236], ["N", "2a", 0, 0.0414, 0.2633], ["N", "2a", 0, 0.9977, 0.7478], ["N", "4b", 0.2215, 0.3647, 0.5513]], "relaxed_in": "r²SCAN", "starting_structure": "a calculated one from the Alexandria database", "slab": {"atoms": 48, "thickness_A": 16.7, "surface_cell": {"a": 5.7, "b": 6.66, "gamma": 90.0}}}, "values": {"mean_surface_energy_J_per_m2": null, "ionisation_energy_eV": null, "electron_affinity_eV": null}, "ground_state": {"method": "r²SCAN", "program": "dft", "energy_above_hull_meV_per_atom": 48, "magnetic_order": "none"}, "notes_on_the_results": {"notes": ["As cut, the slab has an electric field inside, from a polar cut or from charge that passes between its sides, and it wasn't relaxed. Another termination of this face needn't have one. Such a field tilts a slab's levels, and makes its energy depend on its thickness. So its figures are unreliable, and none is given as a value."], "on_the_method": {"known_error": "None applies, since it gives no value."}}, "run_times": {"this_property": ["The learned potential PET-OMat, first guess at the structure, which DFT may not use (16 atoms): 11 s on 4 vCPUs (AMD EPYC).", "The learned potential PET-OMat, screening and relaxations of candidate slabs, 4 runs (at most 128 atoms): from 2.6 min (1 face) to 11 min (12 faces) on 16 vCPUs (Intel Xeon), summing to 22 min.", "r²SCAN relaxation in a fixed cell, 3 runs (6 k-points, cell with vacuum): from 17 s (48 atoms, 4 steps) to 90 s (80 atoms, 5 steps) on 16 vCPUs, summing to 3.0 min.", "r²SCAN single point, 11 runs: from 16 s (48 atoms, 16 k-points, cell with vacuum) to 5.9 min (96 atoms, 40 k-points, cell with vacuum) on 16 vCPUs, summing to 20 min.", "r²SCAN single point, 5 runs: from 24 s (16 atoms, 80 k-points) to 41 s (16 atoms, 72 k-points) on 4 vCPUs, summing to 2.8 min.", "r²SCAN single point with band energies (80 atoms, 12 k-points, bands at 22 k-points, cell with vacuum): 72 s on 16 vCPUs (AMD EPYC).", "r²SCAN single point with band energies, 2 runs (16 atoms, bands at 1 k-point): 15 s (36 k-points) and 25 s (90 k-points) on 4 vCPUs (Intel Xeon).", "HSE06 single point with band energies (16 atoms, 90 k-points, bands at 5 k-points): 30 s on 16 vCPUs (AMD EPYC).", "HSE06 single point (48 atoms, 6 k-points, cell with vacuum): 86 s on 16 vCPUs (AMD EPYC).", "Together these used 13 vCPU-hours.", "These runs were for 5 cuts of its faces together."]}}